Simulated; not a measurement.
{"formula": "Ta4AlC3", "space_group": "P6_3/mmc", "property": "the optical frequencies, with the atoms that move in each", "method": {"name": "lattice dynamics at Γ, starting from the crystal as relaxed in RPBE", "program": "our DFT code", "run_in": "RPBE", "as_run": ["Our DFT code calculated the vibrations at Γ by perturbation theory in RPBE, for the relaxed crystal."], "in_general": "The harmonic frequencies at the zone centre of the primitive cell are calculated in the ground state's own method and magnetic order, for a metal or an insulator. They leave out the longitudinal shift, anharmonicity and the rest of the zone, so they can't show that a crystal is stable. Against 15 or more crystals' measurements, r²SCAN's and HSE06's highest frequency was typically 2 or 3% off, more if soft. Our DFT code gives the force constants, or VASP the forces on displaced atoms, from which our own scripts take them. The scripts impose the crystal's symmetry and the acoustic sum rule, and find the modes.", "caveats": ["Two forms have this group. This is β, with some Ta in trigonal prisms of C, and α is calculated apart."]}, "notes": ["Our DFT code calculated the vibrations at Γ by perturbation theory in RPBE, for the relaxed crystal."], "structure": {"cell": {"a": 3.117, "c": 24.801}, "sites": [["Ta", "4f", "1/3", "2/3", 0.0546], ["Ta", "4f", "1/3", "2/3", 0.6589], ["Al", "2c", "1/3", "2/3", 0.25], ["C", "2a", 0, 0, 0], ["C", "4e", 0, 0, 0.1102]], "relaxed_in": "RPBE", "starting_structure": "a calculated one from the Materials Project"}, "values": {"lowest_optical_vibration_at_Γ_in_cm⁻¹": 40, "highest_vibration_at_Γ_without_the_longitudinal_shift_in_cm⁻¹": 693}, "notes_on_the_results": {"notes": ["Optical vibrations at Γ in cm⁻¹, each with the element that has the largest share of its kinetic energy: 40 (×2, 95% Ta), 45 (×2, 92% Ta), 60 (95% Ta), 68 (×2, 97% Ta), 93 (×2, 95% Ta), 93 (92% Ta), 101 (×2, 99% Ta), 122 (×2, 98% Ta), 124 (98% Ta), 125 (×2, 100% Ta), 159 (96% Ta), 175 (99% Ta), 177 (×2, 93% Al), 177 (×2, 93% Al), 197 (99% Ta), 201 (100% Ta), 330 (93% Al), 332 (93% Al), 536 (95% C), 540 (95% C), 541 (×2, 96% C), 541 (×2, 96% C), 607 (×2, 98% C), 608 (×2, 98% C), 619 (×2, 97% C), 619 (×2, 97% C), 629 (98% C), 630 (98% C), 691 (99% C), 693 (99% C).", "Each element's frequency in cm⁻¹, if one of its atoms moved in every primitive cell, all in step, with the other atoms held, as a root mean square over sites and directions: Ta 140, Al 233 and C 593. That leaves out the forces between an atom and its own copies, the nearest 3.1 Å away, so an atom that moved alone could be far faster. The root mean square of all the frequencies at Γ, with the three acoustic ones as zero, is 385 cm⁻¹."]}, "run_times": {"this_calculation": ["Our DFT code, RPBE DFPT Γ-point phonons with their ground state (16 atoms, 512 k-points): 1.7 min on 16 vCPUs (AMD EPYC)."]}}